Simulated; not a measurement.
{"formula": "Li2Ti6O13", "space_group": "C2/m", "property": "point defect", "of": {"defect": "O vacancy", "site": ["O", "4i", 0.1584, 0, 0.9049]}, "method": {"name": "HSE06 supercell at one k-point, with the atoms held where r²SCAN left them after a search in PBEsol, and corrected for its size", "program": "VASP 6.6.1, with our DFT code for the band gap and the permittivities, and pydefect 0.10.1 for the correction", "known_error": "Seven anion vacancies' levels were 0.5 eV from measured ones on average."}, "notes": ["In such a compound of Ti, HSE06's gap may be too wide as well as too narrow, and the levels' depths err with it.", "The remaining notes are on the crystal's structure and ground state.", "In a wide-gap oxide of Ti, V, Nb, Ta, Mo or W, the gap in r²SCAN is typically 0 to 15% below the measured edge of absorption, by our tests."], "caution": "Some of these results are doubtful; see the notes after them.", "structure": {"cell": {"a": 15.377, "b": 3.743, "c": 9.163, "beta": 99.5}, "sites": [["Li", "4i", 0.049, 0, 0.7527], ["Ti", "4i", 0.115, 0, 0.0939], ["Ti", "4i", 0.167, 0, 0.4354], ["Ti", "4i", 0.2295, 0, 0.7711], ["O", "2a", 0, 0, 0], ["O", "4i", 0.0736, 0, 0.2879], ["O", "4i", 0.1292, 0, 0.6129], ["O", "4i", 0.1584, 0, 0.9049], ["O", "4i", 0.2389, 0, 0.2432], ["O", "4i", 0.2958, 0, 0.5725], ["O", "4i", 0.3531, 0, 0.8878]], "relaxed_in": "r²SCAN", "starting_structure": "a measured one from the Crystallography Open Database"}, "values": {"host_band_gap_eV": 4.63, "stable_charges": [2, 1, 0], "further_charges_may_be_stable": true, "transition_levels": [{"charges": "+2/+1", "above_valence_band_eV": 3.75, "below_conduction_band_eV": 0.88}, {"charges": "+1/0", "above_valence_band_eV": null, "below_conduction_band_eV": null}]}, "ground_state": {"method": "r²SCAN", "program": "our DFT code", "energy_above_hull_meV_per_atom": 27, "magnetic_order": "none"}, "notes_on_the_results": {"notes": ["Charges from +2 to 0 were calculated, in a supercell of 63 atoms whose images lie 9.5 Å apart. There, at one mean-value k-point, away from Γ, VASP relaxed seven defect structures with PBEsol, and then, with r²SCAN, the best at each charge that the defect held. A relaxation stops, often at its first step in the second functional, once it is predicted to gain under 4 meV more in the first or 8 meV in the second, and that gain is counted. One that runs out of steps may have up to 50 meV left. The size correction (after Kumagai and Oba) uses a static permittivity of 15 to 43 by axis. Of three sites it is on the one that is lowest at a charge of +2, by 0.06 and 0.88 eV in PBEsol. Its other charges were started only there, and on another site its levels may differ. Of the seven sites that O has, only three were calculated.", "VASP then ran HSE06 on two of the defect's structures and on the perfect cell, with the atoms held. Those are the states that were stable in r²SCAN or might become so, and the hybrid hasn't tested any other charge. The valence-band top is the perfect cell's highest level, moved by r²SCAN's step from its k-point to the true top, and the gap of 4.6 eV is HSE06's by our DFT code.", "As the Fermi level rises through the gap, the defect's charge goes from +2 to +1, then 0. (+2/+1) lies 3.75 eV above the valence-band top and 0.88 eV below the conduction-band bottom. (+1/0) isn't settled: at a charge of 0, a further electron may well be held like the one before it, but this method can't show by how much. It isn't known whether the defect can turn negative.", "Counting from the valence-band top, the study from r²SCAN's energies, in the same gap, has (+2/+1) at 3.72 eV; (+1/0) not settled. That study's energy at a charge of +1 isn't plain r²SCAN's, whose self-interaction tends to spread a carrier. The trapped electron's energy is taken from its orbital, as calculated in the same structure without that carrier.", "At a charge of +2, its 2 nearest Ti (at first 1.77 to 1.96 Å away) move about 0.35 Å outwards, and its nearest Li (at first 2.00 Å away) moves about 0.25 Å outwards. At a charge of +1, with one unpaired electron and 88% of the atoms' spin on one Ti, its 2 nearest Ti (at first 1.77 to 1.96 Å away) move about 0.3 Å outwards, and its nearest Li (at first 2.00 Å away) moves about 0.25 Å outwards.", "With self-interaction taken out, the study in r²SCAN traps an electron 0.91 eV from the conduction-band bottom, at a charge of +1. Methods can differ by half an eV or more on such a carrier, even on one structure."]}, "run_times": {"this_property": ["Our DFT code, r²SCAN single point (21 atoms, 36 k-points): 12 s on 4 vCPUs (Intel Xeon).", "Our DFT code, HSE06 single point with band energies (21 atoms, 25 k-points, bands at 5 k-points): 92 s on 16 vCPUs (Intel Xeon).", "Our DFT code, r²SCAN single point with band energies (21 atoms, 80 k-points, bands at 4 k-points): 22 s on 4 vCPUs (Intel Xeon).", "Our DFT code, r²SCAN DFPT Γ-point phonons, permittivity and Born charges with their ground state (21 atoms, 36 k-points, further k-points of its own for the field's response): 48 s on 16 vCPUs (AMD EPYC).", "pydefect, finite-size charge corrections, 13 runs: 2 to 3 s each on 4 vCPUs, summing to 33 s.", "Its runs, timed or not, include those on the perfect crystal, and the semilocal search for the defect's structures."]}}